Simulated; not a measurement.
{"formula": "Ca2Pt3CuGa4", "space_group": "P-4m2", "property": "electric field gradients and quadrupole couplings", "method": {"name": "r²SCAN", "program": "dft", "known_error": "These runs use's own PAW data, which differ from the ground state's."}, "notes": ["The gradients are for atoms at rest. Vzz is the tensor's principal value of largest size. A coupling is the size of eQVzz/h, for the isotope's tabulated quadrupole moment Q (Stone, IAEA, INDC(NDS)-0833, 2021). A site's number counts its element's sites in the structure's order.", "Spin–orbit coupling is left out, which can move the gradients at and beside Pt. In our tests it moved some heavy elements' by next to nothing, and Bi's in Bi₂Se₃ by over half."], "caution": "Some of these results are doubtful; see the notes after them.", "structure": {"cell": {"a": 4.218, "c": 10.414}, "sites": [["Ca", "2g", 0, 0.5, 0.2469], ["Pt", "1a", 0, 0, 0], ["Pt", "2g", 0, 0.5, 0.6357], ["Cu", "1b", 0.5, 0.5, 0], ["Ga", "1c", 0.5, 0.5, 0.5], ["Ga", "1d", 0, 0, 0.5], ["Ga", "2g", 0, 0.5, 0.874]], "relaxed_in": "r²SCAN", "starting_structure": "a calculated one from the Alexandria database"}, "values": {"sites": {"Ca": {"Vzz_1e21_V_per_m2": 1.49, "asymmetry": 0.21, "isotope": "43Ca", "quadrupole_coupling_size_MHz": 1.47, "highest_NQR_line_MHz": 0.313}, "Pt1": {"Vzz_1e21_V_per_m2": 9.53, "asymmetry": 0.0, "Vzz_axis": "along c"}, "Pt2": {"Vzz_1e21_V_per_m2": -7.8, "asymmetry": 0.06, "Vzz_axis": "along c (towards a neighbouring Ga)"}, "Cu": {"Vzz_1e21_V_per_m2": 3.57, "asymmetry": 0.0, "isotope": "63Cu", "quadrupole_coupling_size_MHz": 19.0, "highest_NQR_line_MHz": 9.49}, "Ga1": {"Vzz_1e21_V_per_m2": -2.07, "asymmetry": 0.0, "isotope": "69Ga", "quadrupole_coupling_size_MHz": 8.57, "highest_NQR_line_MHz": 4.28}, "Ga2": {"Vzz_1e21_V_per_m2": -2.7, "asymmetry": 0.0, "isotope": "69Ga", "quadrupole_coupling_size_MHz": 11.2, "highest_NQR_line_MHz": 5.58}, "Ga3": {"Vzz_1e21_V_per_m2": 4.57, "asymmetry": 0.51, "isotope": "69Ga", "quadrupole_coupling_size_MHz": 18.9, "highest_NQR_line_MHz": 9.86}}}, "ground_state": {"method": "r²SCAN", "program": "dft", "energy_above_hull_meV_per_atom": 13, "magnetic_order": "none"}, "notes_on_the_results": {"notes": ["By Löwdin's projections in the DFT code, Pt1's d orbitals hold 9.06 electrons, and dxy + dx²−y² − (dxz + dyz)/2 − dz² is −0.07, with z along the axis of Vzz; Pt2's d orbitals hold 9.05 electrons, and dxy + dx²−y² − (dxz + dyz)/2 − dz² is +0.03, with z along the axis of Vzz. These counts move charge from anions to cations, so they compare only between sites with like neighbours, and to about 0.03 electron. A positive imbalance makes Vzz more positive, but uneven p orbitals, which aren't counted, often outweigh it.", "The gradient at Pt1 and Pt2 is what is left of large parts that cancel.", "At Ca, Cu, Ga1, Ga2 and Ga3, a coarser mesh of k-points may change the gradient by up to a quarter, or by 0.04 × 10²¹ V/m² where it is small.", "We haven't compared a gradient at Pt1 and Pt2 with measurement, so the known error doesn't cover it."]}, "run_times": {"this_property": ["r²SCAN single point with electric field gradients (10 atoms, 2,250 k-points): 87 s on 4 vCPUs (Intel Xeon).", "r²SCAN single point with electric field gradients on a coarser k-mesh as a check (10 atoms, 968 k-points): 68 s on 4 vCPUs (Intel Xeon).", "r²SCAN single point (10 atoms, 486 k-points): 34 s on 4 vCPUs (AMD EPYC).", "Together these used 13 vCPU-minutes."]}}